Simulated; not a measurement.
{"formula": "GaVO4", "space_group": "C2/m", "property": "vacancy", "of": {"defect": "O vacancy", "site": ["O", "4i", 0.1366, 0, 0.9978], "charge": 0}, "method": {"name": "r²SCAN supercell, relaxed in a fixed cell", "program": "dft", "known_error": "In 25 pure metals the vacancy's energy was 0.3 eV from the measured one on average and up to 1.1 eV off, and O's in twelve oxides 0.8 eV and up to 1.9; no alloy or metallic compound was checked, and of magnetic compounds only two oxides, whose O vacancies were 0.3 and 0.9 eV too high."}, "notes": ["It is in a supercell of 108 atoms that repeats every 10.8 Å.", "In the compound the chemical potential of O is at most its element's, and wherever it is lower, the vacancy costs less by as much.", "Only the neutral defect was calculated, though in a crystal with a gap a charged one may cost less.", "An element's sites are numbered in the order in which the structure lists them.", "The remaining notes are on the crystal's structure and ground state.", "In our tests on thirteen oxides of pentavalent V, the gap in r²SCAN was from 13% narrower than the measured one to 30% wider, and more often wider."], "caution": "Some of these results are doubtful; see the notes after them.", "structure": {"cell": {"a": 12.028, "b": 3.615, "c": 6.548, "beta": 107.58}, "sites": [["Ga", "4i", 0.1991, 0, 0.3076], ["V", "4i", 0.0996, 0, 0.7348], ["O", "4i", 0.0488, 0, 0.3491], ["O", "4i", 0.1366, 0, 0.9978], ["O", "4i", 0.2557, 0, 0.6515], ["O", "4i", 0.3712, 0, 0.3046]], "relaxed_in": "r²SCAN", "starting_structure": "a calculated one from the Alexandria database"}, "values": {"formation_energy_with_its_atom_put_in_its_element_eV": 3.21, "the_same_with_no_atom_moved_eV": 4.9, "element_as": "O₂ molecules", "change_of_net_moment_muB": 2.0}, "ground_state": {"method": "r²SCAN", "program": "dft", "energy_above_hull_meV_per_atom": 24, "magnetic_order": "none"}, "notes_on_the_results": {"notes": ["Those differ slightly, which adds to the error of any difference between the runs, and can by itself fail a check.", "Of the sites that DFT relaxed, the cheapest is O2.", "Relaxing moves the nearest atoms: 1 V by 0.54 Å outwards; 1 Ga by 0.26 Å outwards. The only distance that shortens by 0.4 Å or more, to under 3.6 Å, is O–V, from 2.41 to 1.81 Å.", "The crystal's gap in r²SCAN is 2.57 eV, and the vacancy leaves 2.0 electrons in it, about 2.0 eV above the valence band.", "A learned potential (PET-OMat) gave DFT its first guesses, and found no other low minimum by pushing the atoms around this vacancy. Also relaxed: O4, 0.22 eV higher (its largest move is Ga's 0.18 Å and its highest filled level lies about 1.8 eV above the valence band); O3 from its first guess, 0.74 eV higher (its largest move is O's 0.46 Å and its highest filled level lies about 2.1 eV above the valence band); O1 from its first guess, 0.87 eV higher (its largest move is O's 0.38 Å, its shortest new contact is O–V at 2.01 Å and its highest filled level lies about 2.0 eV above the valence band); O2 from the undistorted crystal, 1.19 eV higher; O1 from the undistorted crystal, 1.33 eV higher; O3 from the undistorted crystal, 1.62 eV higher.", "The remaining notes are on the crystal's structure and ground state.", "The crystal lies 24 meV per atom above another structure of this formula, one built by analogy with a form of InVO₄, in space group Cmcm."]}, "run_times": {"this_property": ["The learned potential PET-OMat, relaxations of a supercell with a vacancy (107 atoms, 4 defect positions): 3.3 min on 16 vCPUs (Intel Xeon).", "r²SCAN relaxation in a fixed cell, 18 runs (6 k-points): from 39 s (108 atoms, 6 steps) to 3.1 min (107 atoms, spin-polarised, 12 steps) on 16 vCPUs (AMD EPYC), summing to 29 min.", "r²SCAN single point, 30 runs (107 atoms, spin-polarised): from 31 s (6 k-points) to 2.1 min (16 k-points) on 16 vCPUs (AMD EPYC), summing to 29 min.", "r²SCAN single point, 2 runs (12 atoms): 9 s (144 k-points) and 10 s (54 k-points) on 4 vCPUs (AMD EPYC).", "r²SCAN single point (107 atoms, 6 k-points, spin-polarised): 4.1 min on 16 vCPUs (AMD EPYC).", "Together these used 17 vCPU-hours.", "Its runs, timed or not, include those on the perfect crystal, but not any shared ones behind its element's energy."]}}